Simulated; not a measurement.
{"formula": "Ca4GeN4", "space_group": "P2_1/c", "property": "Seebeck coefficient against doping and temperature", "of": {"carriers": "electrons"}, "method": {"name": "Boltzmann equation at a constant relaxation time, on r²SCAN's bands with spin–orbit coupling", "program": "The DFT code and BoltzTraP2 26.3.1", "known_error": "In our only tests with gaps over 1 eV in r²SCAN, on three oxides and TiCoSb, whose gaps reach 2.2 eV, it fell short of all 14 measured coefficients, typically by a third. Our checks add no k-points between the lines that a note describes, so a value can occasionally be off by several times what they show, above all where many bands cross near an edge, as in a supercell."}, "notes": ["Each mass is that of one parabolic band with as many electrons and the same conductivity or Seebeck coefficient.", "The values without an axis are for grains of all orientations side by side. In so low a symmetry the axes are the conductivity's principal ones, which are found anew at each doping and temperature.", "While one sign of carrier conducts, the coefficient depends on how the relaxation time changes with energy, and not on its length. The second set of values has scattering in proportion to the density of states, which in doped crystals missed measurements by more, nearly always falling short, and sometimes had the wrong sign.", "The highest power factor is sought among the dopings of 10¹⁷ to 10²¹ per cm³ that give the coefficient the carriers' own sign, and leave the Fermi level within 0.5 eV of the gap.", "Doping only moves the Fermi level in the static crystal's bands, which is crude at 10²¹ per cm³. Phonon drag and polarons are left out, and whether the crystal can be so doped or so heated isn't calculated.", "The remaining notes are on the crystal's structure and ground state.", "The gap in r²SCAN is typically 20 to 30% too narrow, by our tests."], "caution": "Some of these results are doubtful; see the notes after them.", "structure": {"cell": {"a": 9.232, "b": 6.027, "c": 11.107, "beta": 116.35}, "sites": [["Ca", "4e", 0.0476, 0.0766, 0.3793], ["Ca", "4e", 0.155, 0.0837, 0.1547], ["Ca", "4e", 0.3533, 0.656, 0.2303], ["Ca", "4e", 0.4222, 0.2443, 0.4557], ["Ge", "4e", 0.2304, 0.6405, 0.4473], ["N", "4e", 0.0884, 0.7466, 0.5144], ["N", "4e", 0.1643, 0.0846, 0.8135], ["N", "4e", 0.3024, 0.612, 0.8839], ["N", "4e", 0.4036, 0.5188, 0.6096]], "relaxed_in": "r²SCAN", "starting_structure": "a measured one from the Crystallography Open Database"}, "values": {"net_doping_per_cm3": [1e+18, 1e+19, 1e+20, 1e+21], "seebeck_coefficient_microvolt_per_K": {"300 K": [-373, -186, -58, null], "600 K": [-467, -273, -109, null], "900 K": [-524, -328, -150, null]}, "seebeck_coefficient_with_scattering_by_density_of_states_microvolt_per_K": {"300 K": [-324, -141, -26, null], "600 K": [-410, -217, -58, null], "900 K": [-461, -265, -88, null]}, "seebeck_coefficient_by_axis_microvolt_per_K": {"best conducting": {"300 K": [-375, -188, -60, null], "600 K": [-470, -276, -113, null], "900 K": [-528, -333, -156, null]}, "second": {"300 K": [-374, -186, -58, null], "600 K": [-468, -274, -111, null], "900 K": [-527, -332, -156, null]}, "third": {"300 K": [-372, -185, -55, null], "600 K": [-462, -268, -101, null], "900 K": [-513, -317, -135, null]}}, "conductivity_over_relaxation_time_1e18_per_ohm_m_s": {"300 K": [0.068, 0.67, 5.6, null], "600 K": [0.062, 0.61, 5.3, null], "900 K": [0.055, 0.54, 4.8, null]}, "conductivity_over_relaxation_time_by_axis_1e18_per_ohm_m_s": {"best conducting": {"300 K": [0.08, 0.78, 6.8, null], "600 K": [0.073, 0.72, 6.5, null], "900 K": [0.067, 0.66, 6.0, null]}, "second": {"300 K": [0.066, 0.64, 5.5, null], "600 K": [0.06, 0.59, 5.2, null], "900 K": [0.054, 0.53, 4.8, null]}, "third": {"300 K": [0.059, 0.57, 4.6, null], "600 K": [0.052, 0.51, 4.3, null], "900 K": [0.045, 0.44, 3.8, null]}}, "undoped_seebeck_coefficient_microvolt_per_K": {"900 K": -967}, "undoped_seebeck_coefficient_with_scattering_by_density_of_states_microvolt_per_K": {"900 K": -987}, "undoped_seebeck_coefficient_by_axis_microvolt_per_K": {"best conducting": {"900 K": -988}, "second": {"900 K": -952}, "third": {"900 K": -954}}, "undoped_conductivity_over_relaxation_time_1e18_per_ohm_m_s": {"900 K": 0.00012}, "undoped_conductivity_over_relaxation_time_by_axis_1e18_per_ohm_m_s": {"best conducting": {"900 K": 0.00015}, "second": {"900 K": 0.00012}, "third": {"900 K": 0.0001}}, "undoped_carriers_of_each_sign_per_cm3": {"900 K": 2200000000000000.0}, "fermi_level_above_the_conduction_band_bottom_eV": {"300 K": [-0.05, 0.03, 0.18, null], "600 K": [-0.15, -0.02, 0.16, null], "900 K": [-0.28, -0.1, 0.13, null]}, "conductivity_mass_in_electron_masses": {"300 K": [0.41, 0.42, 0.5, null], "600 K": [0.46, 0.46, 0.53, null], "900 K": [0.51, 0.52, 0.58, null]}, "seebeck_mass_in_electron_masses": {"300 K": [0.39, 0.4, 0.42, null], "600 K": [0.41, 0.41, 0.43, null], "900 K": [0.42, 0.42, 0.44, null]}, "highest_power_factor_over_relaxation_time_1e10_W_per_m_K2_s": {"300 K": 2.5, "600 K": 6.6, "900 K": 11}, "doping_at_that_power_factor_per_cm3": {"300 K": 2e+19, "600 K": 6e+19, "900 K": 1e+20}, "seebeck_coefficient_at_that_power_factor_microvolt_per_K": {"300 K": -133, "600 K": -141, "900 K": -150}, "gap_of_these_bands_eV": 1.84}, "ground_state": {"method": "r²SCAN", "program": "dft", "energy_above_hull_meV_per_atom": 0, "magnetic_order": "none"}, "notes_on_the_results": {"notes": ["The bands have a gap of 1.84 eV, against a gap of 1.84 eV without spin–orbit coupling.", "Within 0.3 eV of their bottom, the conduction bands have minima at Γ (one valley).", "The sums count the calculated bands' states within 1.2 eV of the band edges, with BoltzTraP2's limit on the Fermi function's argument (fd._FD_XMAX) set to 60. For the second set, our script finds the mean squared velocity at each energy in bins of 0.005 meV, on up to eight randomly shifted k-meshes.", "BoltzTraP2 interpolated the bands from 306 k-points that symmetry leaves distinct, and misses further points near the edges by about 1 meV. The crystal's lattice planes lie up to 10.0 Å apart, so each k-point near a band edge was put on a line of 12 across the zone, at right angles to those planes. As a check, the sums were repeated with lines of half as many, and with a Fourier series that is smoother from one line to the next, each time with other random shifts. That changes the given tables of Seebeck coefficients and conductivities by 2% or less, with a coefficient's size taken as at least 86 μV/K and at most 500.", "The undoped values hang on the gap, and the coefficient above all on the assumption that electrons and holes have the same relaxation time. At 900 K they hold only for a perfect crystal, since a real one's defects can outnumber so few carriers. At 300 and 600 K so few carriers cross the gap that they aren't given.", "A null Seebeck coefficient at one doping is where the Fermi level would lie over 0.5 eV beyond the gap, which wasn't calculated."]}, "run_times": {"this_property": ["r²SCAN+SOC single point with band energies, 3 runs (36 atoms, 16 k-points): from 56 s (bands at 26 k-points) to 2.0 min (bands at 61 k-points) on 16 vCPUs (AMD EPYC), summing to 4.4 min.", "r²SCAN+SOC single point with band energies, 2 runs (36 atoms, 16 k-points, bands at 107 k-points): 3.3 to 3.8 min each on 16 vCPUs (Intel Xeon).", "BoltzTraP2, band interpolation and Boltzmann transport, 3 runs (36 atoms, 29 bands): from 22 s (222 irreducible k-points) to 28 s (306 irreducible k-points) on 4 vCPUs, summing to 75 s.", "BoltzTraP2, band interpolation and search for valleys (36 atoms, 29 bands, 98 irreducible k-points): 2 s on 4 vCPUs (Intel Xeon).", "Together these used 3.2 vCPU-hours."]}}